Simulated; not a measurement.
{"formula": "TiPdIn2", "space_group": "Cmcm", "property": "electric field gradients and quadrupole couplings", "method": {"name": "r²SCAN", "program": "our DFT code", "known_error": "In our tests on 74 crystals, none a known magnet or with a U, 83 quadrupole couplings lay typically 10% from the measured ones, but small ones can be far off, and in four salts with nearly degenerate d orbitals Fe's Mössbauer splittings were mostly 1.6 to 3 times too large."}, "notes": ["The gradients are for atoms at rest. Vzz is the tensor's principal value of largest size. A coupling is the size of eQVzz/h, for the isotope's tabulated quadrupole moment Q (Stone, IAEA, INDC(NDS)-0833, 2021).", "Spin–orbit coupling is left out, which can move the gradients at and beside In. In our tests it moved some heavy elements' by next to nothing, and Bi's in Bi₂Se₃ by over half.", "The gradient at Pd is what is left of large parts that cancel. In our repeats of gradients over 0.3 × 10²¹ V/m² that passed our other checks, our DFT code's and VASP's sizes differed by over a quarter at 3 of 36 sites of Pd and 12 of 55 of Pt.", "The remaining notes are on the crystal's structure and ground state.", "r²SCAN can give a metal moments that are too large, or that the real one lacks, and can choose the wrong order."], "caution": "Some of these results are doubtful; see the notes after them.", "structure": {"cell": {"a": 4.488, "b": 10.521, "c": 6.624}, "sites": [["Ti", "4c", 0, 0.0743, 0.25], ["Pd", "4c", 0, 0.8231, 0.25], ["In", "8f", 0, 0.3643, 0.0265]], "relaxed_in": "r²SCAN", "starting_structure": "a guess, made by putting other elements into a known structure and scaling its cell"}, "values": {"sites": {"Ti": {"Vzz_1e21_V_per_m2": 0.49, "asymmetry": 0.78, "isotope": "49Ti", "quadrupole_coupling_size_MHz": 2.92, "highest_NQR_line_MHz": 0.586}, "Pd": {"Vzz_1e21_V_per_m2": -1.94, "asymmetry": 0.55, "isotope": "105Pd", "quadrupole_coupling_size_MHz": 31.0, "highest_NQR_line_MHz": 8.85}, "In": {"Vzz_1e21_V_per_m2": 6.9, "asymmetry": 0.88, "Vzz_axis": "along b (towards a neighbouring In)", "isotope": "115In", "quadrupole_coupling_size_MHz": 129, "highest_NQR_line_MHz": 20.1}}}, "ground_state": {"method": "r²SCAN", "program": "our DFT code", "energy_above_hull_meV_per_atom": 153, "magnetic_order": "antiferromagnetic"}, "notes_on_the_results": {"notes": ["By Löwdin's projections, In's p orbital along the axis of Vzz holds 0.72 electrons, and the two across it 0.82 each on average. These counts move charge from anions to cations, so they compare only between sites with like neighbours, and to about 0.03 electron. In our tests an imbalance of under 0.2 electron followed the gradient poorly.", "At Ti and Pd, a coarser mesh of k-points may change the gradient by up to a quarter, or by 0.04 × 10²¹ V/m² where it is small.", "The gradients are those of the magnetic state, whose order, uneven filling of the orbitals or slight distortion can give a site a gradient or an asymmetry that the structure's symmetry forbids. Where it makes a site's atoms differ, the largest is given. Vzz runs from +6.56 to +6.90 at In. An NQR line leaves out the hyperfine field of that order, which would split it.", "Where the asymmetry is near 1, Vzz's sign and axis say little.", "The remaining notes are on the crystal's structure and ground state.", "In its magnetic order, a distortion strains the crystal by up to 1.1% and shifts atoms by up to 0.03 Å, which is averaged out in the structure that is given."]}, "run_times": {"this_property": ["Our DFT code, r²SCAN single point with electric field gradients, 2 runs (16 atoms, spin-polarised): 1.7 min (288 k-points) and 1.8 min (648 k-points) on 16 vCPUs.", "Our DFT code, r²SCAN single point (16 atoms, 300 k-points, spin-polarised): 53 s on 16 vCPUs (AMD EPYC).", "Together these used 69 vCPU-minutes."]}}